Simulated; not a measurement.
{"formula": "CsKAgSb", "space_group": "P2_1/m", "property": "band gap under pressure", "method": {"name": "r²SCAN+rVV10, from cells of slightly less and more volume with the shape and atoms relaxed, at 0 K", "program": "dft", "known_error": "In our tests of r²SCAN on nine mostly stiff crystals without moments, the gap's dE/d ln V was on average 1.0 eV from the measured one and its dE/dP 7 meV per GPa, though a soft crystal's error per GPa can be many times that."}, "notes": ["The slopes leave out spin–orbit coupling, which can change them.", "The remaining notes are on the crystal's structure and ground state.", "The gap in r²SCAN+rVV10 is typically 20 to 30% too narrow, by our tests."], "caution": "Some of these results are doubtful; see the notes after them.", "structure": {"cell": {"a": 6.382, "b": 6.328, "c": 7.607, "beta": 106.64}, "sites": [["Cs", "2e", 0.4355, 0.25, 0.8273], ["K", "2e", 0.7953, 0.25, 0.5104], ["Ag", "2a", 0, 0, 0], ["Sb", "2e", 0.2151, 0.25, 0.279]], "relaxed_in": "r²SCAN+rVV10", "starting_structure": "a calculated one from the Open Quantum Materials Database"}, "values": {"gap_slope_with_pressure_meV_per_GPa": 5.5, "gap_slope_with_log_volume_eV": -0.11, "least_direct_gap_slope_with_log_volume_eV": 0.45, "hydrostatic_bulk_modulus_GPa": 19.6}, "ground_state": {"method": "r²SCAN+rVV10", "program": "dft", "energy_above_hull_meV_per_atom": 0, "band_gap_eV": 1.24, "band_gap_with_spin_orbit_eV": 1.21, "magnetic_order": "none"}, "notes_on_the_results": {"notes": ["With 2% less and more volume (steps of 0.02 in ln V), and the shape and atoms relaxed, the pressure changes by +0.41 and −0.37 GPa, which is a bulk modulus of 19.6 GPa. Each 1% of volume changes a by 0.34%, b by 0.38% and c by 0.31%, and the angles too.", "The r²SCAN+rVV10 gap changes by +2 meV when squeezed and by −3 meV when stretched, so dE/d ln V is −0.11 eV and dE/dP is 5.5 meV per GPa.", "The least direct gap changes by −10 meV when squeezed and by +8 meV when stretched, so its dE/d ln V is 0.45 eV and its dE/dP is −22.9 meV per GPa.", "A slope of under 1 eV in the volume is within the method's error, so even its sign is unsure."]}, "run_times": {"this_property": ["r²SCAN+rVV10 relaxation in a fixed cell, 7 runs (8 atoms, 126 k-points): from 9 s (1 step) to 21 s (4 steps) on 16 vCPUs (Intel Xeon), summing to 2.0 min.", "r²SCAN+rVV10 single point with band energies (8 atoms, 36 k-points, bands at 60 k-points): 7 s on 16 vCPUs (Intel Xeon).", "r²SCAN+rVV10 single point with band energies, 2 runs (8 atoms, 30 k-points, bands at 50 k-points): 18 to 19 s each on 4 vCPUs (Intel Xeon).", "Together these used 36 vCPU-minutes."]}}